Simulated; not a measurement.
{"formula": "LaYPd5Ge2", "space_group": "P4/mmm", "property": "relaxed structure and formation energy", "method": {"name": "r²SCAN", "program": "dft", "known_error": "On alloys and other crystals with few anions or none in our tests, it missed measured formation enthalpies by 0.05 eV per atom and volumes by 1.5% on average. Its competing phases and elements may have used any of our builds. Put on one zero, their energies agreed within 0.13 meV per atom in nine of ten, but about one magnetic run in fifty ended in another state."}, "notes": ["A learned potential took the relaxation's first steps, and DFT finished it. No distortion of lower symmetry was looked for, except any that an order of spins or orbitals brings, so the crystal may be unstable against one.", "The hull is built from a list of measured and predicted phases of these elements, in the same method. Most of those were relaxed by a learned potential and then loosely by DFT, which in a few left the potential's cell as it was.", "In our tests the cohesive energies of 22 transition metals missed by 0.4 eV per atom on average, and a compound carries its elements' errors in proportion.", "The states at the Fermi level are averaged over about 0.1 eV.", "A label such as Pd1 counts that element's sites, in the structure's order.", "Our list of phases has no other structure of this formula, so none was compared."], "values": {"formation_energy_eV_per_atom": -0.825, "energy_above_hull_meV_per_atom": 62, "cohesive_energy_eV_per_atom": 4.86, "band_gap_eV": 0.0, "states_at_fermi_level_per_eV_per_atom": 0.37, "unenhanced_sommerfeld_coefficient_mJ_per_K2_per_mol_of_atoms": 0.87, "density_g_per_cm3": 9.06, "volume_Å3_per_atom": 18.42, "magnetic_order": "none", "dimensions_of_bonding": 3, "is_polar": false, "nearest_neighbours_Å": {"Ge–Ge": 2.42, "Pd–Ge": 2.47, "La–Pd": 3.0, "Pd–Pd": 3.0, "Y–Ge": 3.25}, "neighbours": {"La": "12 Pd (8 at 3.00 and 4 at 3.01 Å) [cuboctahedron]", "Y": "8 Ge at 3.25 Å and 8 Pd at 3.25 Å", "Pd1": "8 Pd at 3.00 Å and 4 La at 3.01 Å", "Pd2": "2 Ge at 2.47 Å (119° apart), 2 La at 3.00 Å, 6 Pd (2 at 3.00 and 4 at 3.01 Å) and 2 Y at 3.25 Å", "Ge": "1 Ge at 2.42 Å, 4 Pd at 2.47 Å and 4 Y at 3.25 Å"}, "lowest_mixture_of_other_formulas": [{"formula": "YPd3", "space_group": "Pm-3m", "share_of_atoms": 0.333, "formation_energy_eV_per_atom": -0.883, "structure_is_from": "the Materials Project"}, {"formula": "LaPd3Ge2", "space_group": "C2/m", "share_of_atoms": 0.333, "formation_energy_eV_per_atom": -0.835, "structure_is_from": "Alexandria"}, {"formula": "La2Pd3Ge3", "space_group": "Pmmn", "share_of_atoms": 0.222, "formation_energy_eV_per_atom": -0.944, "structure_is_by_analogy": true}, {"formula": "YPd2Ge", "space_group": "Pnma", "share_of_atoms": 0.111, "formation_energy_eV_per_atom": -0.938, "structure_is_from": "the Materials Project"}], "energy_above_that_mixture_meV_per_atom": 62}, "structure": {"cell": {"a": 4.261, "c": 9.132}, "sites": [["La", "1a", 0, 0, 0], ["Y", "1b", 0, 0, 0.5], ["Pd", "1c", 0.5, 0.5, 0], ["Pd", "4i", 0, 0.5, 0.2307], ["Ge", "2h", 0.5, 0.5, 0.3677]], "relaxed_in": "r²SCAN", "before_relaxation": {"source": "a calculated one from the Alexandria database", "space_group": "P4/mmm", "cell": {"a": 4.303, "c": 9.141}, "sites": [["La", "1a", 0, 0, 0], ["Y", "1b", 0, 0, 0.5], ["Pd", "1c", 0.5, 0.5, 0], ["Pd", "4i", 0, 0.5, 0.2306], ["Ge", "2h", 0.5, 0.5, 0.3661]]}}, "notes_on_the_results": {"notes": ["The formation energy is relative to double hcp La, hcp Y (ferromagnetic in r²SCAN, unlike the real metal; the moments lower that metal by about 40 meV per Y atom), fcc Pd (ferromagnetic in r²SCAN, unlike the real metal; the moments lower that metal by about 10 meV per Pd atom) and diamond Ge.", "No lower state came from starting with parallel spins."]}, "run_times": {"relaxation_and_ground_state": ["The learned potential PET-MAD, first guess at the structure, which DFT may not use (9 atoms): 14 s on 4 vCPUs (Intel Xeon).", "r²SCAN single point, 5 runs (9 atoms): from 8 s (192 k-points, light settings) to 18 s (512 k-points) on 4 vCPUs (Intel Xeon), summing to 64 s.", "r²SCAN relaxation (9 atoms, 256 k-points, 5 steps): 26 s on 4 vCPUs (Intel Xeon).", "r²SCAN relaxation (9 atoms, 512 k-points, 5 steps): 10 s on 16 vCPUs (AMD EPYC).", "r²SCAN single point with band energies (9 atoms, 294 k-points, bands at 144 k-points): 11 s on 16 vCPUs (AMD EPYC).", "Together these used 13 vCPU-minutes."]}}